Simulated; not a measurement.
{"formula": "Sc6C2NSe3", "space_group": "C2/m", "property": "electric field gradients and quadrupole couplings", "method": {"name": "r²SCAN", "program": "dft", "known_error": "In our tests on 74 crystals, 83 quadrupole couplings of various elements lay typically 10% from the measured ones, and within 25% four times in five, though small ones can be far off."}, "notes": ["The gradients are for atoms at rest. Vzz is the tensor's principal value of largest size. A coupling is the size of eQVzz/h, for the isotope's tabulated quadrupole moment Q (Stone, IAEA, INDC(NDS)-0833, 2021). A site's number counts its element's sites in the structure's order."], "caution": "Some of these results are doubtful; see the notes after them.", "structure": {"cell": {"a": 6.031, "b": 10.444, "c": 6.408, "beta": 108.28}, "sites": [["Sc", "4i", 0.2678, 0, 0.8026], ["Sc", "8j", 0.2324, 0.1667, 0.1972], ["C", "4g", 0, 0.3333, 0], ["N", "2a", 0, 0, 0], ["Se", "2d", 0, 0.5, 0.5], ["Se", "4h", 0, 0.1668, 0.5]], "relaxed_in": "r²SCAN", "starting_structure": "a calculated one from the Alexandria database"}, "values": {"sites": {"Sc1": {"Vzz_1e21_V_per_m2": 1.59, "asymmetry": 0.48, "Vzz_axis": "at 14° to its shortest bond (to N)", "isotope": "45Sc", "quadrupole_coupling_size_MHz": 8.45, "highest_NQR_line_MHz": 1.77}, "Sc2": {"Vzz_1e21_V_per_m2": 1.58, "asymmetry": 0.47, "Vzz_axis": "at 14° to its shortest bond (to N)", "isotope": "45Sc", "quadrupole_coupling_size_MHz": 8.42, "highest_NQR_line_MHz": 1.76}, "C": {"Vzz_1e21_V_per_m2": 0.15, "asymmetry": 0.02}, "N": {"Vzz_1e21_V_per_m2": 0.02}, "Se1": {"Vzz_1e21_V_per_m2": 6.09, "asymmetry": 0.07}, "Se2": {"Vzz_1e21_V_per_m2": 6.02, "asymmetry": 0.05}}}, "ground_state": {"method": "r²SCAN", "program": "dft", "energy_above_hull_meV_per_atom": 22, "magnetic_order": "none"}, "notes_on_the_results": {"notes": ["At C, N, Se1 and Se2, a coarser mesh of k-points may change the gradient by up to a quarter, or by 0.04 × 10²¹ V/m² where it is small.", "At N the asymmetry comes out as 0.06, and 14N's coupling and highest NQR line as 0.0098 and 0.0075 MHz. Only Vzz is given as a value, and it shows only that the gradient is near zero, since in a metal so small a one may be mostly the k-mesh's noise."]}, "run_times": {"this_property": ["r²SCAN single point with electric field gradients, 2 runs (12 atoms): 10 s (8×8×8 k-mesh) and 23 s (972 k-points) on 16 vCPUs (AMD EPYC)."]}}